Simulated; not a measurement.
{"formula": "Ti3Cu2", "space_group": "I4/mmm", "property": "electric field gradients and quadrupole couplings", "method": {"name": "r²SCAN", "program": "dft", "known_error": "In our tests on 74 crystals, 83 quadrupole couplings of various elements lay typically 10% from the measured ones, and within 25% four times in five, though small ones can be far off."}, "notes": ["The gradients are for atoms at rest. Vzz is the tensor's principal value of largest size. A coupling is the size of eQVzz/h, for the isotope's tabulated quadrupole moment Q (Stone, IAEA, INDC(NDS)-0833, 2021). A site's number counts its element's sites in the structure's order."], "caution": "Some of these results are doubtful; see the notes after them.", "structure": {"cell": {"a": 3.081, "c": 15.528}, "sites": [["Ti", "2a", 0, 0, 0], ["Ti", "4e", 0, 0, 0.3847], ["Cu", "4e", 0, 0, 0.2086]], "relaxed_in": "r²SCAN", "starting_structure": "a calculated one from the Alexandria database"}, "values": {"sites": {"Ti1": {"Vzz_1e21_V_per_m2": 1.94, "asymmetry": 0.0, "isotope": "49Ti", "quadrupole_coupling_size_MHz": 11.6, "highest_NQR_line_MHz": 2.48}, "Ti2": {"Vzz_1e21_V_per_m2": 2.1, "asymmetry": 0.0, "isotope": "49Ti", "quadrupole_coupling_size_MHz": 12.6, "highest_NQR_line_MHz": 2.69}, "Cu": {"Vzz_1e21_V_per_m2": -1.05, "asymmetry": 0.0, "Vzz_axis": "along c (towards a neighbouring Ti)", "isotope": "63Cu", "quadrupole_coupling_size_MHz": 5.57, "highest_NQR_line_MHz": 2.78}}}, "ground_state": {"method": "r²SCAN", "program": "dft", "energy_above_hull_meV_per_atom": 56, "magnetic_order": "none"}, "notes_on_the_results": {"notes": ["By Löwdin's projections, Cu's d orbitals hold 9.69 electrons, and dxy + dx²−y² − (dxz + dyz)/2 − dz² is +0.03, with z along the axis of Vzz. These counts move charge from anions to cations, so they compare only between sites with like neighbours, and to about 0.03 electron. A positive imbalance makes Vzz more positive, but uneven p orbitals, which aren't counted, often outweigh it.", "At Ti1 and Ti2, a coarser mesh of k-points may change the gradient by up to a quarter, or by 0.04 × 10²¹ V/m² where it is small."]}, "run_times": {"this_property": ["r²SCAN single point with electric field gradients, 2 runs (5 atoms): 17 s (2,700 k-points) and 29 s (5,400 k-points) on 4 vCPUs (AMD EPYC).", "r²SCAN single point (5 atoms, 1,152 k-points): 12 s on 4 vCPUs (AMD EPYC).", "Together these used 3.9 vCPU-minutes."]}}